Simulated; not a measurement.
{"formula": "PtS2", "space_group": "P6_3mc", "property": "dielectric response", "method": {"name": "r²SCAN perturbation theory for the field, and r²SCAN+rVV10 finite displacements for the vibrations, at 0 K", "program": "dft", "known_error": "In our tests against measurements, in r²SCAN, electronic permittivities over 5, in transition metals' compounds, were typically 16% too high (12 crystals), and static ones under 20 in those compounds were 13% off (10, mostly measured at room temperature)."}, "notes": ["In our tests on crystals that have gaps under 1.5 eV and no Pb or Bi, the electronic permittivity was up to 40% off.", "The indices and the reflectance, at normal incidence, hold well below the gap and above the vibrations, and the polarisability is by Clausius and Mossotti's relation. A single permittivity is a mean over directions, and the single index and the reflectance follow from the mean electronic permittivity. The principal indices are listed lowest first, and the birefringence is their spread.", "Tensors have x along a and y in the plane of a and b, and a Born tensor is that of the atom at its site's listed position, with a row for each direction of the field. An element's sites are numbered in the structure's order.", "The listed frequencies are harmonic, at Γ and transverse, with each degenerate set given once. Stability away from Γ wasn't calculated.", "The static permittivity is for a cell that keeps its shape, so it leaves out any part from a piezoelectric strain.", "The values leave out spin–orbit coupling."], "caution": "Some of these results are doubtful; see the notes after them.", "structure": {"cell": {"a": 3.538, "c": 10.69}, "sites": [["Pt", "2b", "1/3", "2/3", 0], ["S", "2a", 0, 0, 0.1159], ["S", "2b", "1/3", "2/3", 0.3845]], "relaxed_in": "r²SCAN+rVV10", "starting_structure": "a calculated one from the Open Quantum Materials Database"}, "values": {"static_permittivity": 13.5, "electronic_permittivity": 12.5, "ionic_permittivity": 0.99, "refractive_index": 3.53, "principal_refractive_indices": [2.741, 3.865, 3.865], "birefringence": 1.124, "reflectance_below_the_gap": 0.312, "electronic_polarisability_Å3_per_formula_unit": 11.0, "static_permittivity_tensor": [[16.4, 0, 0], [0, 16.4, 0], [0, 0, 7.52]], "electronic_permittivity_tensor": [[14.9, 0, 0], [0, 14.9, 0], [0, 0, 7.51]], "born_charges_e": [{"site": "Pt", "mean": 1.88, "tensor": [[2.88, 0, 0], [0, 2.88, 0], [0, 0, -0.12]]}, {"site": "S1", "mean": -1.05, "tensor": [[-1.55, 0, 0], [0, -1.55, 0], [0, 0, -0.04]]}, {"site": "S2", "mean": -0.83, "tensor": [[-1.33, 0, 0], [0, -1.33, 0], [0, 0, 0.16]]}], "infrared_active_frequencies_cm-1": [302, 315, 326, 346], "permittivity_that_each_adds": [0.1, 0.89, 0.0, 0.0], "other_optical_frequencies_cm-1": [28, 42, 300, 324, 335, 339], "highest_polar_longitudinal_frequency_cm-1": 346}, "measured": ["Measured on PtS2 (P-3m1): highest zone-centre phonon 343 cm⁻¹ (film, Raman)."], "ground_state": {"method": "r²SCAN+rVV10", "program": "dft", "energy_above_hull_meV_per_atom": 0, "magnetic_order": "none"}, "notes_on_the_results": {"notes": ["The least direct gap is only 1.26 eV in r²SCAN+rVV10, whose gaps are usually too narrow, so the electronic permittivity and the figures that grow with it may be too large. In our tests r²SCAN's ε∞ was 7% above measurement in GaAs, but 29% in Cu₂O, whose band edge has d states.", "Of the 0.99 that the ions add to the mean permittivity, 0.89 comes from the vibration at 315 cm⁻¹ (kinetic energy 77% S and 23% Pt) and 0.10 from that at 302 cm⁻¹ (99% S). The polar vibrations' mean frequency, weighted by what each adds and taken over inverse squares, is 314 cm⁻¹.", "The lowest optical vibration's kinetic energy is 77% Pt and 23% S, and the highest one's 100% S.", "The remaining notes are on the crystal's structure and ground state.", "At its size, the gap in r²SCAN+rVV10 is typically 20 to 40% too narrow, by our tests, and can be under half the real one."]}, "run_times": {"this_property": ["r²SCAN+rVV10 finite-difference Γ-point phonons with their ground state (6 atoms, 243 k-points): 29 s on 16 vCPUs (Intel Xeon).", "r²SCAN DFPT permittivity and Born charges with their ground state (6 atoms, 243 k-points, further k-points of its own for the field's response): 25 s on 4 vCPUs (Intel Xeon).", "Together these used 9.4 vCPU-minutes."]}}